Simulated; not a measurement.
{"material": "amorphous MgO on 4H-SiC", "family": "amorphous insulators on GaN and silicon carbide", "design": {"channel": "4H-SiC", "host": "Mg", "guest": null, "share": 0.3, "nitrogen": 0}, "what": "one cell of amorphous MgO", "formula": "Mg66O66", "method": "Quenched from the melt with the learned potential PET-MAD, which also gave the vibrations, and relaxed with its cell in r²SCAN (our DFT code). The gap with vibrations is from one snapshot, so its difference from the gap at rest is noisy. A gap is at Γ. It passes over one filled level for every 20 anions, and up to as many empty ones that are spread over fewer than ten atoms. The optical permittivity is from r²SCAN in VASP.", "check_against_measurements": {"summary": "Barriers for holes were compared with 18 photoemission values from three groups, mostly of simple oxides on GaN. A change of insulator within one group's values was 0.63 eV off, against 1.03 eV for predicting no change, but among the metal oxides alone it was hardly better than predicting no change. Barriers for electrons failed the same check (1.6 eV off, no better than no change), and oxynitrides, the interface's own dipole and the other properties are unchecked.", "properties": {"barrier for holes": {"bar": "missed, with an error in a change of 0.63 eV, where 0.5 was allowed and predicting no change gives 1.03", "least_change_taken_as_resolved": "0.65 eV"}}, "failed": {"barrier for electrons": "an error in a change of 1.63 eV, against a bar of 0.50 and 1.60 for predicting no change"}}, "known_limit": "Against 12 measured cases on GaN and SiC, ten of this method's conduction edges were within about 0.8 eV, as often high as low. MgO's was about 3 eV too low, and that of an oxide of Al and Ti 1.5 eV too high. So a change in the barrier for electrons between insulators was no better than predicting none.", "caveats": ["By our own rule, a cell is partly crystallised if its cations' strongest Bragg peak is over half a perfect crystal's. Glassy ones have 0.15 to 0.4 of it, and some lie between.", "The hybrid's gaps of these glasses can miss those of real films by about 2 eV either way. Silica's is 9.9 eV against a measured 8.9 (Afanas'ev and Stesmans, 2000), and MgO's barriers on GaN are 2.3 eV for holes and 0.1 for electrons, against a measured 1.2 and 2.8 (Supardan and colleagues, 2019)."], "quench_ps": 14.1, "partly_crystallised": false, "density_g_cm3": 2.879, "optical_permittivity_zz": 2.883, "gap_ev": {"r2scan": 3.37, "hse06": 4.313, "dielectric_dependent_pbe0": 5.95, "dielectric_dependent_pbe0_with_vibrations": 5.579}, "cations": {"Mg": {"anions_around": 4.576, "median_bond_angstrom": 2.018}}, "largest_force_left_ev_angstrom": 0.023, "structure_from_learned_potential": {"lattice_angstrom": [[11.619, 0.0, 0.0], [0.0, 11.619, 0.0], [0.0, 0.0, 11.619]], "sites_fractional": [["Mg", 0.7032, 0.1162, 0.0342], ["O", 0.7712, 0.3664, 0.3908], ["Mg", 0.2691, 0.302, 0.9794], ["O", 0.2974, 0.6958, 0.8449], ["O", 0.9809, 0.2087, 0.6171], ["O", 0.5333, 0.3341, 0.7698], ["Mg", 0.0539, 0.9525, 0.8194], ["O", 0.5856, 0.2138, 0.4603], ["O", 0.9924, 0.6583, 0.5186], ["Mg", 0.1391, 0.7076, 0.9605], ["Mg", 0.4773, 0.0973, 0.4074], ["O", 0.254, 0.4637, 0.9275], ["Mg", 0.3329, 0.8606, 0.0943], ["Mg", 0.0644, 0.9836, 0.605], ["Mg", 0.909, 0.3187, 0.7251], ["Mg", 0.1447, 0.7466, 0.4859], ["Mg", 0.6995, 0.4885, 0.2546], ["O", 0.0581, 0.0402, 0.9572], ["O", 0.5618, 0.3925, 0.2546], ["Mg", 0.1612, 0.0759, 0.0894], ["O", 0.4774, 0.6213, 0.3709], ["Mg", 0.4075, 0.2378, 0.734], ["Mg", 0.729, 0.2024, 0.3764], ["Mg", 0.1259, 0.2165, 0.6983], ["Mg", 0.4944, 0.4774, 0.1288], ["O", 0.2146, 0.1346, 0.2421], ["Mg", 0.5389, 0.3715, 0.4229], ["Mg", 0.9167, 0.994, 0.0303], ["O", 0.7112, 0.1431, 0.2129], ["O", 0.2361, 0.612, 0.391], ["O", 0.1125, 0.4024, 0.504], ["Mg", 0.4215, 0.1139, 0.0632], ["O", 0.3596, 0.5098, 0.6368], ["O", 0.0289, 0.7961, 0.8774], ["Mg", 0.3709, 0.6228, 0.5049], ["O", 0.1824, 0.7779, 0.1071], ["O", 0.2136, 0.4016, 0.2395], ["O", 0.124, 0.8364, 0.3383], ["O", 0.8125, 0.6133, 0.9603], ["Mg", 0.0402, 0.8323, 0.1885], ["Mg", 0.1967, 0.5007, 0.1048], ["Mg", 0.8012, 0.3332, 0.0254], ["Mg", 0.871, 0.7605, 0.9225], ["O", 0.565, 0.0282, 0.0416], ["Mg", 0.3763, 0.6052, 0.9797], ["Mg", 0.2756, 0.8134, 0.6911], ["Mg", 0.7409, 0.7226, 0.2048], ["Mg", 0.0792, 0.4601, 0.8833], ["O", 0.8392, 0.74, 0.7369], ["O", 0.6443, 0.2694, 0.9918], ["O", 0.0726, 0.0462, 0.4542], ["O", 0.176, 0.0484, 0.726], ["O", 0.3645, 0.1963, 0.8903], ["O", 0.3723, 0.3625, 0.4015], ["Mg", 0.2945, 0.0419, 0.8574], ["Mg", 0.2444, 0.7301, 0.2638], ["Mg", 0.6884, 0.3044, 0.8162], ["O", 0.6215, 0.601, 0.1413], ["Mg", 0.9432, 0.9659, 0.3752], ["O", 0.8422, 0.0962, 0.4381], ["O", 0.1306, 0.2485, 0.0517], ["Mg", 0.492, 0.3297, 0.9374], ["O", 0.4703, 0.1038, 0.6591], ["Mg", 0.92, 0.6738, 0.3498], ["O", 0.3358, 0.0176, 0.4535], ["Mg", 0.1176, 0.2689, 0.2149], ["Mg", 0.6649, 0.7171, 0.7217], ["Mg", 0.842, 0.7319, 0.558], ["O", 0.0552, 0.3051, 0.8215], ["Mg", 0.3532, 0.5074, 0.3093], ["Mg", 0.4164, 0.8679, 0.417], ["O", 0.3762, 0.9206, 0.7698], ["O", 0.4099, 0.2964, 0.0908], ["Mg", 0.2607, 0.5474, 0.7682], ["O", 0.6682, 0.7491, 0.5596], ["O", 0.6348, 0.8403, 0.1702], ["O", 0.8293, 0.3774, 0.8681], ["O", 0.066, 0.5617, 0.0177], ["O", 0.6002, 0.8388, 0.8196], ["O", 0.9293, 0.9864, 0.7094], ["O", 0.4673, 0.1318, 0.2399], ["O", 0.7944, 0.9152, 0.9457], ["Mg", 0.9986, 0.1995, 0.4526], ["O", 0.2993, 0.0057, 0.0234], ["Mg", 0.5349, 0.9611, 0.7146], ["Mg", 0.8116, 0.5373, 0.8012], ["Mg", 0.3105, 0.0763, 0.6054], ["Mg", 0.9232, 0.5723, 0.1078], ["O", 0.6425, 0.5694, 0.7876], ["O", 0.9682, 0.9912, 0.1943], ["O", 0.9964, 0.5375, 0.2782], ["O", 0.3791, 0.8302, 0.2539], ["O", 0.6036, 0.4779, 0.541], ["Mg", 0.3422, 0.2589, 0.2582], ["Mg", 0.6452, 0.5806, 0.9686], ["O", 0.3333, 0.7779, 0.5398], ["Mg", 0.5879, 0.993, 0.2251], ["O", 0.8676, 0.1669, 0.0338], ["O", 0.7512, 0.2477, 0.6681], ["Mg", 0.0125, 0.2027, 0.9456], ["O", 0.9063, 0.7331, 0.1732], ["O", 0.2764, 0.2437, 0.635], ["O", 0.4568, 0.7637, 0.0198], ["Mg", 0.6219, 0.8746, 0.0024], ["Mg", 0.0189, 0.7192, 0.7226], ["Mg", 0.8841, 0.1412, 0.2079], ["O", 0.3497, 0.5762, 0.1501], ["Mg", 0.7863, 0.9185, 0.7667], ["O", 0.8239, 0.4345, 0.1497], ["O", 0.0913, 0.5636, 0.746], ["Mg", 0.9018, 0.4013, 0.2946], ["O", 0.5004, 0.4951, 0.9644], ["Mg", 0.6178, 0.1603, 0.6125], ["Mg", 0.0216, 0.5086, 0.5952], ["Mg", 0.2004, 0.0075, 0.3554], ["Mg", 0.126, 0.4879, 0.3633], ["Mg", 0.503, 0.7212, 0.1961], ["Mg", 0.6253, 0.6251, 0.4526], ["O", 0.5672, 0.9535, 0.3954], ["Mg", 0.2766, 0.3777, 0.5392], ["Mg", 0.8458, 0.1037, 0.6145], ["Mg", 0.528, 0.4827, 0.6921], ["O", 0.118, 0.8269, 0.6402], ["O", 0.8694, 0.4693, 0.6518], ["Mg", 0.437, 0.7994, 0.8621], ["Mg", 0.5749, 0.2482, 0.1754], ["O", 0.9755, 0.2528, 0.2925], ["O", 0.8528, 0.8392, 0.4294], ["O", 0.6932, 0.0011, 0.6428], ["Mg", 0.701, 0.9068, 0.4835], ["O", 0.7552, 0.6226, 0.3449], ["Mg", 0.7525, 0.3987, 0.5538]]}, "structure_after_r2scan": {"lattice_angstrom": [[11.966, 0.349, 0.213], [0.349, 11.344, -0.159], [0.213, -0.159, 11.32]], "sites_fractional": [["Mg", 0.7175, 0.0941, 0.0216], ["O", 0.7912, 0.3541, 0.3869], ["Mg", 0.2821, 0.332, 0.9971], ["O", 0.2837, 0.725, 0.8387], ["O", 0.9892, 0.198, 0.5942], ["O", 0.5407, 0.3208, 0.7592], ["Mg", 0.0686, 0.9588, 0.8009], ["O", 0.6026, 0.2138, 0.4673], ["O", 0.9976, 0.6587, 0.5406], ["Mg", 0.1318, 0.7055, 0.941], ["Mg", 0.4894, 0.0963, 0.4433], ["O", 0.2615, 0.4843, 0.9165], ["Mg", 0.3361, 0.8298, 0.0956], ["Mg", 0.0642, 0.0189, 0.598], ["Mg", 0.9084, 0.3196, 0.7211], ["Mg", 0.131, 0.7507, 0.495], ["Mg", 0.7114, 0.4745, 0.2614], ["O", 0.1009, 0.0549, 0.9436], ["O", 0.5884, 0.3701, 0.2521], ["Mg", 0.1627, 0.9881, 0.087], ["O", 0.4847, 0.6827, 0.3862], ["Mg", 0.4079, 0.2385, 0.7371], ["Mg", 0.7363, 0.1946, 0.3697], ["Mg", 0.1311, 0.2502, 0.6602], ["Mg", 0.5087, 0.4637, 0.1387], ["O", 0.2397, 0.1096, 0.1969], ["Mg", 0.5449, 0.3662, 0.4191], ["Mg", 0.9437, 0.993, 0.9917], ["O", 0.7242, 0.1233, 0.2057], ["O", 0.2327, 0.6006, 0.3928], ["O", 0.1311, 0.4056, 0.544], ["Mg", 0.4004, 0.094, 0.087], ["O", 0.3676, 0.5223, 0.6348], ["O", 0.0068, 0.8282, 0.906], ["Mg", 0.3661, 0.6301, 0.4943], ["O", 0.1787, 0.7868, 0.0947], ["O", 0.2058, 0.3806, 0.2529], ["O", 0.0684, 0.7797, 0.3263], ["O", 0.7791, 0.6347, 0.9573], ["Mg", 0.0231, 0.8001, 0.1605], ["Mg", 0.1027, 0.4751, 0.1437], ["Mg", 0.8032, 0.3195, 0.0231], ["Mg", 0.8546, 0.7776, 0.9637], ["O", 0.5616, 0.0467, 0.0559], ["Mg", 0.3737, 0.5898, 0.9871], ["Mg", 0.2657, 0.8268, 0.6892], ["Mg", 0.7266, 0.7177, 0.2144], ["Mg", 0.0946, 0.4594, 0.8934], ["O", 0.8324, 0.7493, 0.7439], ["O", 0.6563, 0.2576, 0.9828], ["O", 0.0895, 0.0192, 0.4262], ["O", 0.1736, 0.069, 0.7128], ["O", 0.3582, 0.2036, 0.8977], ["O", 0.3837, 0.3724, 0.3986], ["Mg", 0.2706, 0.0603, 0.8617], ["Mg", 0.2255, 0.7229, 0.2653], ["Mg", 0.69, 0.3321, 0.8196], ["O", 0.6227, 0.5878, 0.1541], ["Mg", 0.9599, 0.9318, 0.3694], ["O", 0.8554, 0.0817, 0.4236], ["O", 0.119, 0.3239, 0.0395], ["Mg", 0.4997, 0.3039, 0.9422], ["O", 0.4798, 0.1079, 0.6408], ["Mg", 0.9276, 0.675, 0.3494], ["O", 0.3451, 0.0231, 0.4571], ["Mg", 0.1319, 0.242, 0.1906], ["Mg", 0.6601, 0.7269, 0.741], ["Mg", 0.835, 0.7137, 0.5639], ["O", 0.0531, 0.3212, 0.8017], ["Mg", 0.3224, 0.488, 0.2918], ["Mg", 0.4202, 0.8576, 0.419], ["O", 0.3688, 0.941, 0.7459], ["O", 0.4137, 0.2957, 0.1062], ["Mg", 0.2608, 0.5691, 0.7646], ["O", 0.6675, 0.755, 0.5757], ["O", 0.6132, 0.8324, 0.1705], ["O", 0.8289, 0.3892, 0.872], ["O", 0.0452, 0.5759, 0.0215], ["O", 0.5784, 0.854, 0.8315], ["O", 0.9296, 0.0082, 0.7227], ["O", 0.4718, 0.127, 0.2649], ["O", 0.7844, 0.9401, 0.9524], ["Mg", 0.9934, 0.1701, 0.4261], ["O", 0.3228, 0.9657, 0.9996], ["Mg", 0.5377, 0.9643, 0.7067], ["Mg", 0.8059, 0.5483, 0.804], ["Mg", 0.3192, 0.0685, 0.6179], ["Mg", 0.8859, 0.5702, 0.0725], ["O", 0.638, 0.5659, 0.7854], ["O", 0.993, 0.9737, 0.1611], ["O", 0.0072, 0.5216, 0.2858], ["O", 0.3322, 0.8504, 0.2654], ["O", 0.6056, 0.4816, 0.5312], ["Mg", 0.3506, 0.2509, 0.2717], ["Mg", 0.6186, 0.5948, 0.9717], ["O", 0.298, 0.7835, 0.5284], ["Mg", 0.5927, 0.9919, 0.2384], ["O", 0.8886, 0.1629, 0.0205], ["O", 0.7605, 0.2616, 0.6663], ["Mg", 0.0331, 0.2185, 0.9377], ["O", 0.8796, 0.7324, 0.1488], ["O", 0.2908, 0.2491, 0.633], ["O", 0.4619, 0.7408, 0.0122], ["Mg", 0.601, 0.8811, 0.0051], ["Mg", 0.0014, 0.7399, 0.7284], ["Mg", 0.8941, 0.1202, 0.1947], ["O", 0.3676, 0.587, 0.1675], ["Mg", 0.7956, 0.93, 0.7707], ["O", 0.8364, 0.4289, 0.1445], ["O", 0.0914, 0.5915, 0.7714], ["Mg", 0.9138, 0.3878, 0.2855], ["O", 0.5035, 0.4764, 0.9689], ["Mg", 0.62, 0.1844, 0.6323], ["Mg", 0.0261, 0.5153, 0.6286], ["Mg", 0.2391, 0.0015, 0.34], ["Mg", 0.1209, 0.4805, 0.3946], ["Mg", 0.4987, 0.7056, 0.2088], ["Mg", 0.6249, 0.639, 0.4597], ["O", 0.5721, 0.9432, 0.4072], ["Mg", 0.2961, 0.3888, 0.5474], ["Mg", 0.8432, 0.1077, 0.6091], ["Mg", 0.528, 0.4846, 0.6888], ["O", 0.1048, 0.8474, 0.6589], ["O", 0.8697, 0.4798, 0.6492], ["Mg", 0.4105, 0.8345, 0.8737], ["Mg", 0.5763, 0.22, 0.1672], ["O", 0.9912, 0.2332, 0.2697], ["O", 0.8516, 0.8279, 0.436], ["O", 0.7004, 0.0114, 0.6501], ["Mg", 0.7055, 0.9061, 0.493], ["O", 0.762, 0.6175, 0.3535], ["Mg", 0.7588, 0.4055, 0.5487]]}, "run_times": ["r²SCAN and HSE06 on the channel's crystal in our DFT code (8 atoms): 8 s on 16 vCPUs (Intel Xeon).", "melt, quench and vibrations of the glass with PET-MAD, 6 runs (132 atoms): 2,167 to 2,276 s each on 4 vCPUs (AMD EPYC).", "r²SCAN relaxation of the glass in our DFT code, 6 runs (132 atoms): 111 to 925 s each on 16 vCPUs (AMD EPYC, Intel Xeon).", "levels of the glass in our DFT code, once with HSE06 and twice with dielectric-dependent PBE0, 6 runs (132 atoms): 323 to 548 s each on 16 vCPUs (AMD EPYC).", "melt and quench of the insulator on the channel with PET-MAD, 10 runs (302 atoms): 716 to 2,872 s each on 16 vCPUs (AMD EPYC, Intel Xeon).", "r²SCAN relaxation of the stack in our DFT code, 10 runs (398 atoms): 146 to 767 s each on 16 vCPUs (AMD EPYC, Intel Xeon)."]}